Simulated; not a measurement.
{"formula": "W5Mo", "space_group": "Cmmm", "property": "relaxed structure and formation energy", "method": {"name": "r²SCAN", "program": "dft", "known_error": "On alloys and other crystals with few anions or none in our tests, it missed measured formation enthalpies by 0.05 eV per atom and volumes by 1.5% on average. Its competing phases and elements may have used one too. Put on one zero, their energies agreed within 0.13 meV per atom in nine of ten, but about one magnetic run in fifty ended in another state."}, "notes": ["A learned potential took the relaxation's first steps, and DFT finished it. No distortion of lower symmetry was looked for, except any that an order of spins or orbitals brings, so the crystal may be unstable against one.", "The values with spin–orbit coupling rest on a further run, with no atom moved. All the others leave it out.", "The hull is built from a list of measured and predicted phases of these elements, in the same method. Most of those were relaxed by a learned potential and then loosely by DFT, which in a few left the potential's cell as it was.", "In our tests the cohesive energies of 22 transition metals missed by 0.4 eV per atom on average, and a compound carries its elements' errors in proportion.", "The states at the Fermi level are averaged over about 0.1 eV.", "A label such as W1 counts that element's sites, in the structure's order.", "The formation energy is relative to bcc W and bcc Mo.", "Our list of phases has no other structure of this formula, so none was compared."], "values": {"formation_energy_eV_per_atom": 0.005, "energy_above_hull_meV_per_atom": 8, "cohesive_energy_eV_per_atom": 7.57, "band_gap_eV": 0.0, "states_at_fermi_level_per_eV_per_atom": 0.39, "unenhanced_sommerfeld_coefficient_mJ_per_K2_per_mol_of_atoms": 0.91, "density_g_per_cm3": 17.71, "volume_Å3_per_atom": 15.87, "magnetic_order": "none", "formation_energy_with_spin_orbit_eV_per_atom": 0.008, "band_gap_with_spin_orbit_eV": 0.0, "states_at_fermi_level_with_spin_orbit_per_eV_per_atom": 0.37, "dimensions_of_bonding": 3, "is_polar": false, "nearest_neighbours_Å": {"W–Mo": 2.74, "W–W": 2.74}, "neighbours": {"W1": "10 W (4 at 2.74 and 6 at 3.17 Å) and 4 Mo at 2.74 Å", "W2": "12 W (6 at 2.74, 2 at 2.75 and 4 at 3.17 Å) and 2 Mo at 3.16 Å", "W3": "2 Mo at 2.74 Å and 12 W (6 at 2.74 and 6 at 3.17 Å)", "Mo": "12 W (8 at 2.74 and 4 at 3.16 Å) and 2 Mo at 3.17 Å"}, "lowest_mixture_of_other_formulas": [{"formula": "W7Mo", "space_group": "R-3m", "share_of_atoms": 0.889, "formation_energy_eV_per_atom": -0.003, "structure_is_from": "Alexandria"}, {"formula": "WMo", "space_group": "Pm-3m", "share_of_atoms": 0.111, "formation_energy_eV_per_atom": -0.008, "structure_is_from": "OQMD"}], "energy_above_that_mixture_meV_per_atom": 8}, "structure": {"cell": {"a": 3.166, "b": 13.433, "c": 4.478}, "sites": [["W", "2a", 0, 0, 0], ["W", "4i", 0, 0.3335, 0], ["W", "4j", 0, 0.1666, 0.5], ["Mo", "2c", 0.5, 0, 0.5]], "relaxed_in": "r²SCAN", "before_relaxation": {"source": "a calculated one from the Alexandria database", "space_group": "Cmmm", "cell": {"a": 3.186, "b": 13.472, "c": 4.497}, "sites": [["W", "2a", 0, 0, 0], ["W", "4i", 0, 0.3334, 0], ["W", "4j", 0, 0.1666, 0.5], ["Mo", "2c", 0.5, 0, 0.5]]}}, "notes_on_the_results": {"notes": ["The relaxed crystal is itself among the listed phases, one from Alexandria.", "No lower state came from starting with parallel or opposed spins."]}, "run_times": {"relaxation_and_ground_state": ["The learned potential PET-MAD, first guess at the structure, which DFT may not use (6 atoms): 15 s on 4 vCPUs (AMD EPYC).", "r²SCAN single point, 10 runs: from 7 s (6 atoms, 400 k-points, light settings) to 28 s (12 atoms, 200 k-points, spin-polarised, light settings) on 4 vCPUs (AMD EPYC), summing to 2.2 min.", "r²SCAN single point, 2 runs (12 atoms, spin-polarised, light settings): 9 s (200 k-points) and 11 s (192 k-points) on 16 vCPUs (AMD EPYC).", "r²SCAN relaxation (6 atoms, 450 k-points, 5 steps): 17 s on 4 vCPUs (AMD EPYC).", "r²SCAN relaxation (6 atoms, 972 k-points, 4 steps): 12 s on 16 vCPUs (AMD EPYC).", "r²SCAN single point with band energies (6 atoms, 450 k-points, bands at 375 k-points): 7 s on 16 vCPUs (AMD EPYC).", "r²SCAN single point with density of states (6 atoms, 288 k-points, 2,304-point k-mesh for the density of states): 13 s on 4 vCPUs (AMD EPYC).", "r²SCAN+SOC single point with density of states (6 atoms, 288 k-points, 2,304-point k-mesh for the density of states): 12 s on 16 vCPUs (AMD EPYC).", "Together these used 25 vCPU-minutes."]}}